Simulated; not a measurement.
{"formula": "Na2BaCaBr6", "space_group": "R3", "property": "relaxed structure and formation energy", "method": {"name": "r²SCAN+rVV10", "program": "dft"}, "notes": ["A learned potential took the relaxation's first steps, and DFT finished it. No distortion of lower symmetry was looked for, except any that an order of spins or orbitals brings, so the crystal may be unstable against one.", "The hull is built from a list of measured and predicted phases of these elements, in the same method. Most of those were relaxed by a learned potential and then loosely by DFT, which in a few left the potential's cell as it was.", "A label such as Na1 counts that element's sites, in the structure's order.", "The formation energy is relative to bcc Na, bcc Ba, fcc Ca and solid Br₂.", "Our list of phases has no other structure of this formula, so none was compared.", "The gap of a halide in r²SCAN+rVV10 is typically 25 to 35% too narrow, by our tests."], "structure": {"cell": {"a": 7.503, "c": 20.13}, "sites": [["Na", "3a", 0, 0, 0], ["Na", "3a", 0, 0, 0.4902], ["Ba", "3a", 0, 0, 0.2006], ["Ca", "3a", 0, 0, 0.6878], ["Br", "9b", 0.0158, 0.3478, 0.7558], ["Br", "9b", 0.0199, 0.6196, 0.2588]], "relaxed_in": "r²SCAN+rVV10", "before_relaxation": {"source": "a calculated one from the Alexandria database", "space_group": "R3", "cell": {"a": 7.667, "c": 20.636}, "sites": [["Na", "3a", 0, 0, 0], ["Na", "3a", 0, 0, 0.4922], ["Ba", "3a", 0, 0, 0.1996], ["Ca", "3a", 0, 0, 0.6903], ["Br", "9b", 0.0188, 0.3449, 0.7585], ["Br", "9b", 0.0271, 0.6341, 0.2635]]}}, "values": {"formation_energy_eV_per_atom": -2.124, "energy_above_hull_meV_per_atom": 52, "cohesive_energy_eV_per_atom": 3.68, "band_gap_eV": 5.13, "gap_is_direct": true, "least_direct_gap_eV": 5.13, "density_g_per_cm3": 3.57, "volume_Å3_per_atom": 32.71, "magnetic_order": "none", "dimensions_of_bonding": 3, "is_polar": true, "nearest_neighbours_Å": {"Na–Br": 2.86, "Ca–Br": 2.9, "Ba–Br": 3.16}, "neighbours": {"Na1": "6 Br (3 at 2.86 and 3 at 2.99 Å) [NaBr₆ octahedron, angles 83 to 95°]", "Na2": "6 Br (3 at 2.91 and 3 at 3.01 Å) [NaBr₆ octahedron, angles 79 to 100°]", "Ba": "6 Br (3 at 3.16 and 3 at 3.28 Å) [BaBr₆ octahedron, angles 78 to 107°]", "Ca": "6 Br (3 at 2.90 and 3 at 2.92 Å) [CaBr₆ octahedron, angles 81 to 99°]", "Br1": "1 Ca at 2.90 Å, 2 Na at 2.91 and 2.99 Å and 1 Ba at 3.28 Å", "Br2": "2 Na at 2.86 and 3.01 Å, 1 Ca at 2.92 Å and 1 Ba at 3.16 Å"}, "shortest_distances_of_other_pairs_Å": {"Na–Ca": 3.98}, "lowest_mixture_of_other_formulas": [{"formula": "NaBr", "space_group": "Fm-3m", "share_of_atoms": 0.4, "formation_energy_eV_per_atom": -1.8, "structure_is_from": "the Materials Project"}, {"formula": "BaBr2", "space_group": "Pnma", "share_of_atoms": 0.3, "formation_energy_eV_per_atom": -2.556, "structure_is_from": "the Materials Project"}, {"formula": "CaBr2", "space_group": "R-3m", "share_of_atoms": 0.3, "formation_energy_eV_per_atom": -2.298, "structure_is_from": "Alexandria"}], "energy_above_that_mixture_meV_per_atom": 52}, "notes_on_the_results": {"notes": ["Through its 6 Br, Na1 shares a face with 1 Ba, edges with 3 Ca, and corners with 6 Na (Na–Br–Na 131 to 145°) and 3 Ba. Through its 6 Br, Na2 shares a face with 1 Ca, edges with 3 Ba, and corners with 6 Na (Na–Br–Na 131 to 145°) and 3 Ca. Through its 6 Br, Ba shares a face with 1 Na, edges with 3 Na, and corners with 3 Na and 6 Ca. Through its 6 Br, Ca shares a face with 1 Na, edges with 3 Na, and corners with 3 Na and 6 Ba.", "The CaBr₂ in the mixture lies 7 meV per atom below a measured form, which is in space group Pnnm (COD 4031227).", "No moments survive from a start with parallel spins.", "The band gap is direct, at Γ."], "on_the_method": {"known_error": "On compounds with a large volume per atom in our tests, it missed measured formation enthalpies by 0.06 eV per atom and volumes by 1.7% on average. Its competing phases and elements may have used any of our builds. Put on one zero, their energies agreed within 0.13 meV per atom in nine of ten, but about one magnetic run in fifty ended in another state."}}, "run_times": {"relaxation_and_ground_state": ["The learned potential PET-MAD, first guess at the structure, which DFT may not use (10 atoms): 13 s on 4 vCPUs (AMD EPYC).", "r²SCAN+rVV10 single point, 2 runs (10 atoms): 11 s (3×3×3 k-mesh, spin-polarised) and 16 s (5×5×5 k-mesh) on 4 vCPUs (Intel Xeon).", "r²SCAN+rVV10 relaxation (10 atoms, 3×3×3 k-mesh, 5 steps): 12 s on 4 vCPUs (Intel Xeon).", "r²SCAN+rVV10 single point with band energies (10 atoms, 3×3×3 k-mesh, bands at 50 k-points): 5 s on 16 vCPUs (AMD EPYC).", "r²SCAN+rVV10 single point with band energies (10 atoms, 3×3×3 k-mesh, bands at 3 k-points): 8 s on 4 vCPUs (Intel Xeon).", "Together these used 5.3 vCPU-minutes."]}}